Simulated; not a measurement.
{"formula": "Cs2Mg(SO4)2·6H2O", "space_group": "P2_1/c", "property": "relaxed structure and formation energy", "method": {"name": "r²SCAN", "program": "dft", "known_error": "On oxides and halides in our tests, it missed measured formation enthalpies by 0.07 eV per atom and volumes by 1% on average. Its competing phases and elements may have used one too. Put on one zero, their energies agreed within 0.13 meV per atom in nine of ten, but about one magnetic run in fifty ended in another state."}, "notes": ["The hull is built from a list of measured and predicted phases of these elements, in the same method. Most of those were relaxed by a learned potential and then loosely by DFT, which in a few left the potential's cell as it was.", "The formation energy leaves out zero-point energy, which matters with so much hydrogen.", "A label such as H1 counts that element's sites, in the structure's order.", "The formation energy is relative to bcc Cs, hcp Mg, H₂ molecules, orthorhombic S₈ and O₂ molecules.", "Our list of phases has no other structure of this formula, so none was compared.", "The gap in r²SCAN is typically 20 to 30% too narrow, by our tests."], "structure": {"cell": {"a": 6.36, "b": 12.817, "c": 9.302, "beta": 106.96}, "sites": [["Cs", "4e", 0.3529, 0.1445, 0.6299], ["Mg", "2a", 0, 0, 0], ["H", "4e", 0.019, 0.6827, 0.6515], ["H", "4e", 0.0754, 0.5963, 0.7748], ["H", "4e", 0.0866, 0.1291, 0.2357], ["H", "4e", 0.3181, 0.0988, 0.2123], ["H", "4e", 0.3117, 0.639, 0.5216], ["H", "4e", 0.3362, 0.561, 0.4009], ["S", "4e", 0.2598, 0.6461, 0.1033], ["O", "4e", 0.0033, 0.1084, 0.8315], ["O", "4e", 0.06, 0.6829, 0.141], ["O", "4e", 0.1605, 0.1083, 0.1616], ["O", "4e", 0.1973, 0.5803, 0.9671], ["O", "4e", 0.2909, 0.5652, 0.4927], ["O", "4e", 0.3899, 0.7371, 0.0806], ["O", "4e", 0.3981, 0.583, 0.2305]], "relaxed_in": "r²SCAN", "before_relaxation": {"source": "a measured one from the Crystallography Open Database", "space_group": "P2_1/c", "cell": {"a": 6.361, "b": 12.849, "c": 9.338, "beta": 107.07}, "sites": [["Cs", "4e", 0.3545, 0.1439, 0.6274], ["Mg", "2a", 0, 0, 0], ["H", "4e", 0.017, 0.672, 0.657], ["H", "4e", 0.049, 0.6, 0.743], ["H", "4e", 0.105, 0.126, 0.217], ["H", "4e", 0.279, 0.104, 0.207], ["H", "4e", 0.308, 0.625, 0.511], ["H", "4e", 0.34, 0.555, 0.421], ["S", "4e", 0.2592, 0.6472, 0.1033], ["O", "4e", 0.0073, 0.1077, 0.8333], ["O", "4e", 0.0603, 0.6837, 0.1398], ["O", "4e", 0.1607, 0.1068, 0.1618], ["O", "4e", 0.1974, 0.5834, 0.9674], ["O", "4e", 0.2912, 0.5649, 0.4934], ["O", "4e", 0.3912, 0.7371, 0.0831], ["O", "4e", 0.3943, 0.5832, 0.2283]]}}, "values": {"formation_energy_eV_per_atom": -1.499, "energy_above_hull_meV_per_atom": 0, "cohesive_energy_eV_per_atom": 3.98, "band_gap_eV": 5.78, "gap_is_direct": true, "least_direct_gap_eV": 5.78, "density_g_per_cm3": 2.7, "volume_Å3_per_atom": 11.7, "magnetic_order": "none", "dimensions_of_bonding": 3, "is_polar": false, "nearest_neighbours_Å": {"H–O": 0.98, "S–O": 1.48, "Mg–O": 2.05, "Cs–O": 3.05}, "neighbours": {"Cs": "10 O at 3.05 to 3.72 Å [1 more O at 3.90 Å]", "Mg": "6 O (2 at 2.05, 2 at 2.08 and 2 at 2.10 Å) [MgO₆ octahedron]", "H1, H2, H4 and H5": "1 O at 0.98 Å, facing 1 O at 1.71 to 1.75 Å (O–H···O 170 to 175°)", "H3 and H6": "1 O at 0.98 Å, facing 1 O at 1.76 to 1.81 Å (O–H···O 167 to 173°)", "S": "4 O (2 at 1.48 and 2 at 1.49 Å)", "O1, O3 and O5": "2 H at 0.98 Å (104 to 109° apart), 1 Mg at 2.05 to 2.10 Å and 1 Cs at 3.33 to 3.72 Å", "O2 and O7": "1 S at 1.49 Å and 1 Cs at 3.05 to 3.10 Å", "O4": "1 S at 1.48 Å and 3 Cs (1 at 3.27, 1 at 3.34 and 1 at 3.45 Å)", "O6": "1 S at 1.48 Å and 2 Cs at 3.11 and 3.13 Å"}, "shortest_distances_of_other_pairs_Å": {"Cs–S": 3.73}, "lowest_mixture_of_other_formulas": [{"formula": "MgSO4·7H2O", "space_group": "P2_12_12_1", "share_of_atoms": 0.726, "formation_energy_eV_per_atom": -1.298, "structure_is_from": "the Materials Project"}, {"formula": "Cs2SO4", "space_group": "Pnma", "share_of_atoms": 0.226, "formation_energy_eV_per_atom": -2.043, "structure_is_from": "the Materials Project"}, {"formula": "MgSO4·H2O", "space_group": "C2/c", "share_of_atoms": 0.048, "formation_energy_eV_per_atom": -1.797, "structure_is_from": "the Materials Project"}], "energy_above_that_mixture_meV_per_atom": -8}, "measured": ["Measured at an unlisted temperature: a = 6.361 Å, b = 12.849 Å, c = 9.338 Å and β = 107.07° (Zeitschrift für Kristallographie - New Crystal Structures 218, 409, 2003; COD 8100506). The relaxed volume is 0.6% smaller. In the measured cell, the relaxed fractional coordinates put every atom but H within 0.04 Å of its measured place, and every H within 0.30 Å. A measured place of H is often rough, above all where it was found with X-rays, which hardly see H and put it too near the atom that it is bonded to.", "Measured: density 2.676 g/cm³ (293 K).", "Measured: volume 11.77 Å³/atom (293 K, diffraction)."], "notes_on_the_results": {"notes": ["DFT reaches this structure both by itself and after a learned potential has taken the relaxation's first steps. No distortion of lower symmetry was looked for, except any that an order of spins or orbitals brings, so the crystal may be unstable against one.", "The relaxed crystal is itself among the listed phases, one from the Materials Project, and the Materials Project or the COD lists a sample in its space group.", "No moments survive from a start with parallel spins.", "The band gap is direct, at Γ. The valence bands are as high at a point near k = (0.28, 0.06, −0.33), to within 0.01 eV. Here k is in the reciprocal axes of the conventional cell."]}, "run_times": {"relaxation_and_ground_state": ["The learned potential PET-MAD, first guess at the structure, which DFT may not use (62 atoms): 26 s on 4 vCPUs (AMD EPYC).", "r²SCAN single point, 3 runs (62 atoms): from 14 s to 21 s (both of those: 12 k-points, spin-polarised) on 16 vCPUs (AMD EPYC), summing to 55 s.", "r²SCAN relaxation, 2 runs (62 atoms, 12 k-points): 20 s (7 steps) and 23 s (6 steps) on 16 vCPUs (AMD EPYC).", "r²SCAN single point with band energies, 2 runs (62 atoms, 12 k-points): 16 s (bands at 15 k-points) and 36 s (bands at 69 k-points) on 16 vCPUs (AMD EPYC).", "Together these used 42 vCPU-minutes."]}}